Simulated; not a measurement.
{"formula": "YFe2Al2B", "space_group": "P4/mmm", "property": "altermagnetism and spin splitting", "method": {"name": "r²SCAN", "program": "dft", "known_error": "Its classing of a given order agreed with a second analysis for all 137 antiferromagnets in our tests, so it is as sure as the calculated order and structure."}, "notes": ["In the calculated order, spins are opposed in half of the Fe–Fe pairs at 2.83 Å and in all at 4.00 Å. The real crystal's pattern can be another.", "The remaining notes are on the crystal's structure and ground state.", "r²SCAN puts the magnetic metals Cr, Fe and Co too low in energy beside many of their compounds, so one that has been made can seem unstable, most of all where that element is among its competing phases.", "r²SCAN can give a metal moments that are too large, or that the real one lacks, and can choose the wrong order."], "caution": "The crystal's structure or ground state is in some doubt; see the notes after the results.", "values": {"is_altermagnet": false, "largest_spin_moment_within_a_sphere_μB": 1.8, "best_other_order_less_best_altermagnet_meV_per_magnetic_atom": -100}, "structure": {"cell": {"a": 4.001, "c": 5.499}, "sites": [["Y", "1a", 0, 0, 0], ["Fe", "2e", 0, 0.5, 0.5], ["Al", "2h", 0.5, 0.5, 0.2397], ["B", "1b", 0, 0, 0.5]], "relaxed_in": "r²SCAN", "starting_structure": "a calculated one, made by putting other elements into a structure from the Materials Project or the Crystallography Open Database and relaxing it with the learned potential PET-OMat"}, "ground_state": {"method": "r²SCAN", "program": "dft", "energy_above_hull_meV_per_atom": 79, "magnetic_order": "antiferromagnetic"}, "notes_on_the_results": {"notes": ["It isn't an altermagnet, since a translation takes one spin's atoms to the other's, which makes the two spins' bands the same at every k-point. Of the orders that were searched, the best altermagnet lies 100 meV per Fe higher. That compares the best order of each sort on the structure and k-points of the search's rougher runs, and so leaves out what each gains by relaxing.", "The remaining notes are on the crystal's structure and ground state.", "In its magnetic order, a distortion strains the crystal by up to 1.0%, which is averaged out in the structure that is given."]}}